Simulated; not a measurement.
{"formula": "TlPuO2(CO3)", "space_group": "P6_3/mmc", "property": "magnetic ground state among collinear orders", "method": {"name": "r²SCAN", "program": "dft", "known_error": "On compounds of Ce, Yb and the actinides in our tests, it told rightly whether a magnet has a net moment or is an antiferromagnet in 29 of 41, and gave moments to 30 of 43 that have no magnetic order."}, "notes": ["The moments are spins alone, and a site's is that within a sphere whose radius is about 0.4 of its atom's shortest bond.", "A label such as O1 counts that element's sites, in the structure's order.", "The values with spin–orbit coupling rest on a further run, with no atom moved and the spins started along c. All the others leave it out. A small change in an actinide's spin doesn't show that the coupling matters little.", "A partly filled 5f shell has several states in r²SCAN, and a calculation can end in one that is up to 0.1 eV per atom above the lowest, with another gap and another ranking of the magnetic orders.", "The moments on plutonium are the spins alone, without the orbital moment, which opposes the spin and is usually as large or larger. The real moments on plutonium, and their order, may be quite different, or they may vanish.", "r²SCAN puts the filled 5f levels of plutonium too high and the empty ones too low, so the real gap may be much wider than r²SCAN's, as it was by 1.5 to 2 eV in our tests of three dioxides.", "With spin–orbit coupling a gap in r²SCAN is usually too narrow, so it needn't be nearer the real one than the gap without.", "The nearest spins form triangles, whose three spins can't all be opposed. So a non-collinear order, which this search leaves out, may be lower."], "caution": "Some of these results are doubtful; see the notes after them.", "values": {"magnetic_order": "antiferromagnetic", "kind_of_order_is_decided_in_this_method": true, "net_moment_μB_per_formula_unit": 0.0, "site_moments_μB": {"Pu": [2.44, -2.44], "O1": [0.13, -0.13]}, "with_spin_orbit": {"sizes_of_spin_moments_μB": {"Pu": 2.34}}, "without_it_on_the_same_k_points": {"sizes_of_spin_moments_μB": {"Pu": 2.44}}, "list_of_orders": [{"order": "the ground state's order (spins opposed in 2/3 of the Pu–Pu pairs at 5.10 Å and 1/3 at 6.08 Å)", "energy_meV_per_magnetic_atom": -0.9}, {"order": "spins opposed in 2/3 of the Pu–Pu pairs at 5.10 Å and 2/3 at 6.08 Å", "energy_meV_per_magnetic_atom": -0.8}, {"order": "spins opposed in 2/3 of the Pu–Pu pairs at 5.10 Å and half at 6.08 Å", "energy_meV_per_magnetic_atom": -0.8}, {"order": "spins opposed in none of the Pu–Pu pairs at 5.10 Å and all at 6.08 Å", "energy_meV_per_magnetic_atom": -0.3}, {"order": "parallel spins", "energy_meV_per_magnetic_atom": 0}]}, "structure": {"cell": {"a": 5.104, "c": 10.638}, "sites": [["Tl", "2a", 0, 0, 0], ["Pu", "2c", "1/3", "2/3", 0.25], ["C", "2d", "1/3", "2/3", 0.75], ["O", "4f", "1/3", "2/3", 0.0805], ["O", "6h", 0.8119, 0.6238, 0.25]], "relaxed_in": "r²SCAN", "starting_structure": "a calculated one, made by putting other elements into a structure from the Materials Project or the Crystallography Open Database and relaxing it with the learned potential PET-OMat"}, "ground_state": {"method": "r²SCAN", "program": "dft", "energy_above_hull_meV_per_atom": 0}, "notes_on_the_results": {"notes": ["By their coarse meshes of k-points, the list's energies can be several meV off.", "The lowest orders that were compared lie within 1 meV per magnetic atom of each other, so in this method the crystal would order only below about 10 K, if at all, unless other pairs of spins couple more strongly.", "Spins are opposed in 2/3 of the Pu–Pu pairs at 5.10 Å and in 1/3 at 6.08 Å. The spins form (100) layers 1.5 to 2.9 Å apart, two up and two down.", "This is the lowest state found from seven collinear starts. The list's distances and energies, per Pu, are from rougher runs with fewer k-points, on the structure relaxed from parallel spins. With the full k-points, and relaxed only where that promised a gain, this state lies 0.9 meV per Pu below parallel spins. Relaxing this order promised next to no gain, so its structure is the one to which the parallel start relaxed. The list leaves out further states, from −0.2 up."]}}